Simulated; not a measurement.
{"formula": "Mg5In3", "space_group": "Fmmm", "property": "surface energy and work function", "of": {"face": "(0 0 1)", "termination": "half a plane of MgIn, with 2 Mg at 1.61 Å beneath it as cut"}, "method": {"name": "r²SCAN on a slab", "program": "dft", "known_error": "In our r²SCAN tests, work functions were 0.2 eV too low on average and up to 0.7 (37 faces of 16 crystals), and five elements' mean surface energies within 21% of measurement; compounds' are untested."}, "notes": ["The surface stress is rough: in our test on one face of a metal, it went from 0.8 to 1.9 N/m with the mesh and the thickness.", "The cut leaves half of one plane on each side, and a face that ends in a whole plane can have very different values.", "The cut breaks 21.3 Mg–Mg (3.16 to 3.22 Å), 17.8 Mg–In (3.10 to 3.16 Å) and 3.6 In–In (3.31 Å) bonds per nm², for the two new faces together.", "The slab is bare and stoichiometric. A learned potential (PET-OMat) chose its cut and starting positions, from which r²SCAN relaxed it. A reconstruction may have been missed, and no other thickness was tried."], "caution": "The crystal's structure or ground state is in some doubt; see the notes after the results.", "structure": {"cell": {"a": 6.392, "b": 8.803, "c": 12.814}, "sites": [["Mg", "4a", 0, 0, 0], ["Mg", "16j", 0.25, 0.25, 0.1255], ["In", "4b", 0, 0, 0.5], ["In", "8i", 0, 0, 0.2416]], "relaxed_in": "r²SCAN", "starting_structure": "a calculated one from the Alexandria database", "slab": {"atoms": 32, "thickness_A": 12.8, "surface_cell": {"a": 6.39, "b": 8.8, "gamma": 90.0}}}, "values": {"surface_energy_J_per_m2": 0.64, "work_function_eV": 3.69, "tensile_surface_stress_averaged_over_directions_N_per_m": 0.8, "outer_atoms_move_out_from_slab_middle_A": {"Mg": -0.14, "In": -0.23}}, "ground_state": {"method": "r²SCAN", "program": "dft", "energy_above_hull_meV_per_atom": 10, "magnetic_order": "none"}, "notes_on_the_results": {"notes": ["Another cut of this face gives 0.71 J/m², as the mean of its two sides.", "The remaining notes are on the crystal's structure and ground state.", "Learned potentials relaxed some other structures of this formula and put them higher, and DFT didn't calculate them, so one may still be lower."]}, "run_times": {"this_property": ["The learned potential PET-OMat, first guess at the structure, which DFT may not use (8 atoms): 12 s on 4 vCPUs (AMD EPYC).", "The learned potential PET-OMat, screening and relaxations of candidate slabs, 3 runs (at most 112 atoms): from 31 s (1 face) to 2.0 min (12 faces) on 16 vCPUs (Intel Xeon), summing to 3.0 min.", "r²SCAN relaxation in a fixed cell, 6 runs (cell with vacuum): from 20 s (16 atoms, 49 k-points, 3 steps) to 1.8 min (48 atoms, 24 k-points, 5 steps) on 16 vCPUs, summing to 5.7 min.", "r²SCAN single point, 11 runs: from 11 s (8 atoms, 1,100 k-points) to 1.9 min (48 atoms, 40 k-points, cell with vacuum) on 16 vCPUs (AMD EPYC), summing to 7.5 min.", "Together these used 4.3 vCPU-hours.", "These runs were for 6 cuts of its faces together."]}}